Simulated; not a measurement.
{"formula": "Na3ScF6", "space_group": "P2_1/c", "property": "point defect", "of": {"defect": "S on F's site", "site": ["F", "4e", 0.2483, 0.7137, 0.4198]}, "method": {"name": "r²SCAN supercell at one k-point, searched from several starting structures in PBEsol, corrected for its size, and set against HSE06's band edges", "program": "VASP 6.6.1, with our DFT code for the band edges and the permittivity, and pydefect 0.10.1 for the correction", "known_error": "Twenty-four acceptors' levels were 0.26 eV from measured ones on average, and mostly too deep; formation energies were 0.5 eV off for Schottky and Frenkel pairs, nearly all in halides, and a like calculation of neutral oxygen vacancies was 0.8 eV off."}, "notes": ["The remaining notes are on the crystal's structure and ground state.", "The gap of a halide in r²SCAN is typically 25 to 35% too narrow, by our tests."], "caution": "Some of these results are doubtful; see the notes after them.", "structure": {"cell": {"a": 5.536, "b": 5.792, "c": 9.666, "beta": 123.73}, "sites": [["Na", "2a", 0, 0, 0], ["Na", "4e", 0.221, 0.0596, 0.7399], ["Sc", "2d", 0.5, 0, 0.5], ["F", "4e", 0.1474, 0.1792, 0.4455], ["F", "4e", 0.2483, 0.7137, 0.4198], ["F", "4e", 0.3966, 0.0682, 0.2681]], "relaxed_in": "r²SCAN", "starting_structure": "a measured one from the Crystallography Open Database"}, "values": {"host_band_gap_eV": 9.33, "stable_charges": [3, 1, 0, -1], "further_charges_may_be_stable": true, "transition_levels": [{"charges": "+3/+1", "above_valence_band_eV": 2.91, "below_conduction_band_eV": 6.42}, {"charges": "+1/0", "above_valence_band_eV": 3.84, "below_conduction_band_eV": 5.49}, {"charges": "0/-1", "above_valence_band_eV": 4.97, "below_conduction_band_eV": 4.36}], "formation_energy_with_fermi_level_at_valence_band_top_eV": {"+3": -7.51, "+2": -4.52, "+1": -1.68, "0": 2.17, "-1": 7.14}, "formation_energy_with_fermi_level_in_mid_gap_eV": 2.17, "growth_for_these_energies": {"favours_the_defect": "most", "chemical_potentials_from_elements_at_0_K_eV": {"S": -0.01, "F": -3.82}, "in_equilibrium_with": ["solid NaS₂ from the Materials Project", "solid NaScS₂ from the Materials Project"]}, "unpaired_electrons": {"+3": 0, "+1": 0, "0": 1, "-1": 0}, "capture_of_a_carrier": {"charge_before": -1, "captures": "hole", "zero_phonon_line_eV": 4.97, "relaxation_energy_eV": 1.71, "mean_phonon_energy_meV": 46, "huang_rhys_factor": 36.9, "classical_barrier_to_nonradiative_capture_eV": 1.55, "emission_peak_if_radiative_eV": 3.26, "emission_width_at_300_K_eV": 0.78}}, "ground_state": {"method": "r²SCAN", "program": "our DFT code", "energy_above_hull_meV_per_atom": 0, "magnetic_order": "none"}, "notes_on_the_results": {"notes": ["Charges from +3 to −1 were calculated, in a supercell of 80 atoms whose images lie 11.1 Å apart. There, at one mean-value k-point, away from Γ, VASP relaxed 17 defect structures with PBEsol, and then, with r²SCAN, the best at each charge that the defect held. A relaxation stops, often at its first step in the second functional, once it is predicted to gain under 4 meV more in the first or 8 meV in the second, and that gain is counted. One that runs out of steps may have up to 50 meV left. The size correction (after Kumagai and Oba) uses a static permittivity of 7 to 67 by axis. Of three sites it is on the one that is lowest at a charge of −1, by 0.15 and 0.24 eV in PBEsol. Its other charges were started only there, and on another site its levels may differ.", "Aligned by the mean electrostatic potential, HSE06's valence-band top lies 1.05 eV below r²SCAN's, and its conduction-band bottom 0.29 eV above r²SCAN's, whose gap is 7.99 eV with the supercell's settings. Unless it is said below, a deep level stays put while those edges move, so its depth changes by that edge's shift.", "The level (+3/+1) takes more than one electron at once, but there the charge +2 lies 0.07 eV higher, so near that a negative U isn't shown.", "At a charge of −1, it has 1 Sc at 2.36 Å and 4 Na at 2.52 to 2.81 Å, where F had 1 Sc at 2.02 Å and 3 Na at 2.28 to 2.53 Å, and lies 0.4 Å off the site. At a charge of 0, with one unpaired electron and 84% of the atoms' spin on one S, it has 1 Sc at 2.53 Å, 4 Na at 2.56 to 3.06 Å and 1 F at 2.82 Å, where F had 1 Sc at 2.02 Å and 3 Na at 2.28 to 2.53 Å, and lies 0.5 Å off the site. At a charge of +1, it has 1 F at 1.74 Å, where F had 1 Sc at 2.02 Å and 2 Na at 2.29 Å (of which 2 Na are now 2.57 to 2.64 Å away and 1 Sc is now 2.65 Å away), and lies 0.8 Å off the site, and one F atom has moved 0.8 Å towards the defect's site. At a charge of +3, it has 3 F at 1.65 to 1.85 Å, where F had 1 Sc at 2.02 Å and 2 Na at 2.29 Å (of which 2 Na are now 2.61 to 2.81 Å away and 1 Sc is now 3.37 Å away), and lies 1.4 Å off the site, and one F atom has moved 1.0 Å towards the defect's site.", "At a charge of −1 the defect can capture a hole from the valence-band top, which frees 4.97 eV. The atoms then move, by 4.1 amu^½ Å in mass-weighted distance, and give 1.71 eV to phonons, so the emission peaks at 3.26 eV. Of that relaxation, 0.84 eV is the correction for the cell's size, mostly for the ions' polarisation beyond it. The motion and its forces are only those within the cell. By the forces that set off that motion, the phonons' mean energy is 46 meV, and so the Huang–Rhys factor is 37. That makes the band 0.66 eV wide at half its height in the cold, and 0.78 eV at 300 K. The two states' parabolas cross 1.6 eV up, which is the classical barrier to capture without light. Any error in HSE06's gap passes into these energies. Stiff modes rule the phonons' mean energy, so the Huang–Rhys factor is a lower bound. The hole is taken from its band's edge, though by this method it first traps itself in this crystal, by 2.26 eV, which would lower the zero-phonon line by as much. In our tests in GaN, this method's emission peaks were 0.15 to 0.9 eV too low.", "At a charge of +3 at least one starting structure didn't settle, or rearranged the whole cell, and is left out.", "F₂ is taken as no richer than at 1000 K and 1 bar, and all else is at 0 K. With the Fermi level less than 2.50 eV above the valence-band top, or less than 2.19 eV below the conduction-band bottom, its energy is below zero, so it would form until it had pushed the Fermi level back.", "The size correction reaches 2.1 eV, so the energy at a charge of +3 is less sure. No charge more positive than +3 was calculated, though it may reach one, so a level may be missing, and the formation energy too high. Only the nearest neighbours are listed, so longer bonds may be left out. HSE06 often makes so wide a gap too narrow, by a few tenths of an eV or, in the widest, by over 2 eV, so levels may lie further from one edge or both than is given, and one just inside the true gap may be missed. The edges' error also passes into the formation energies of charged states, and of those with a shallow or localised carrier."]}, "run_times": {"this_property": ["Our DFT code, r²SCAN single point (20 atoms, 36 k-points): 8 s on 4 vCPUs (AMD EPYC).", "Our DFT code, HSE06 single point with band energies (20 atoms, 24 k-points, bands at 8 k-points): 95 s on 16 vCPUs (AMD EPYC).", "Our DFT code, r²SCAN single point with band energies (20 atoms, 72 k-points, bands at 4 k-points): 17 s on 4 vCPUs (AMD EPYC).", "Our DFT code, r²SCAN DFPT Γ-point phonons, permittivity and Born charges with their ground state (20 atoms, 36 k-points, further k-points of its own for the field's response): 33 s on 16 vCPUs (AMD EPYC).", "pydefect, finite-size charge corrections, 19 runs: 2 to 4 s each on 4 vCPUs, summing to 54 s.", "Its runs, timed or not, include those on the perfect crystal, and any on an element, but not those behind its hull of competing phases."]}}